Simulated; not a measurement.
{"formula": "Co4SnSb12", "space_group": "Im-3", "property": "surface energy and work function", "of": {"face": "(1 1 0)", "terminations": ["Sb, with 2 Sb at 0.10 Å beneath it as cut", "2 Sb, with Co2Sb2 at 1.08 Å beneath it as cut"]}, "method": {"name": "r²SCAN on a slab", "program": "dft", "known_error": "In our r²SCAN tests, work functions were 0.2 eV too low on average and up to 0.7 (37 faces of 16 crystals), and five elements' mean surface energies within 21% of measurement; compounds' are untested."}, "notes": ["The slab has no spin, so any moment that Co would take up at the face is left out.", "The surface stress is rough: in our test on one face of a metal, it went from 0.8 to 1.9 N/m with the mesh and the thickness.", "The slab's two sides differ, so its energy and stress are their means, and any pair of numbers is in the order of the terminations.", "The slab is bare and stoichiometric. A learned potential (PET-OMat) chose its cut and starting positions, from which r²SCAN relaxed it, with its middle held. A reconstruction may have been missed, and no other thickness was tried.", "The values leave out spin–orbit coupling.", "The remaining notes are on the crystal's structure and ground state.", "r²SCAN puts the magnetic metals Cr, Fe and Co too low in energy beside many of their compounds, so one that has been made can seem unstable, most of all where that element is among its competing phases. r²SCAN puts grey tin, the reference for Sn, about 0.1 eV per atom too far below white tin, the metal (against the real difference in Mehl et al., arXiv:2010.07168). So a metal's formation energy can be about 0.1 eV too high for each Sn atom, as our fit to measured intermetallics also finds, with a wide scatter. That changes its energy above the hull only where elemental Sn is a competing phase."], "caution": "Some of these results are doubtful; see the notes after them.", "structure": {"cell": {"a": 9.137}, "sites": [["Co", "8c", 0.25, 0.25, 0.25], ["Sn", "2a", 0, 0, 0], ["Sb", "24g", 0, 0.1583, 0.3324]], "relaxed_in": "r²SCAN", "starting_structure": "a calculated one from the Materials Project", "slab": {"atoms": 34, "thickness_A": 12.9, "surface_cell": {"a": 7.91, "b": 7.91, "gamma": 109.5}}}, "values": {"mean_surface_energy_J_per_m2": 0.75, "work_function_eV": [4.65, 4.68], "mean_tensile_surface_stress_averaged_over_directions_N_per_m": 0.5, "outer_atoms_move_out_from_slab_middle_A": [{"Sb": 0.09}, {"Sb": -0.08}]}, "ground_state": {"method": "r²SCAN", "program": "dft", "energy_above_hull_meV_per_atom": 86, "magnetic_order": "none"}, "notes_on_the_results": {"notes": ["Relaxing moves Sn atoms by up to 1.2 Å, so the values are of a face that has rearranged, and may no longer end as it was cut.", "The cut breaks 6.8 Co–Sb (2.55 Å), 5.1 Sn–Sb (3.36 Å) and 3.4 Sb–Sb (2.89 to 3.06 Å) bonds per nm², for the two new faces together.", "Another cut of this face gives 0.81 J/m²."]}, "run_times": {"this_property": ["The learned potential PET-OMat, first guess at the structure, which DFT may not use (17 atoms): 6 s on 4 vCPUs (AMD EPYC).", "The learned potential PET-OMat, screening and relaxations of candidate slabs, 3 runs (at most 112 atoms): from 99 s (1 face) to 6.5 min (8 faces) on 16 vCPUs (AMD EPYC), summing to 10 min.", "r²SCAN relaxation in a fixed cell, 5 runs (cell with vacuum): from 67 s (51 atoms, 16 k-points, 6 steps) to 4.1 min (51 atoms, 15 k-points, 7 steps) on 16 vCPUs (Intel Xeon), summing to 12 min.", "r²SCAN single point, 8 runs: from 59 s (17 atoms, 539 k-points) to 3.5 min (51 atoms, 35 k-points, cell with vacuum) on 16 vCPUs (Intel Xeon), summing to 16 min.", "Together these used 10 vCPU-hours.", "These runs were for 5 cuts of its faces together."]}}